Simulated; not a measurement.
{"formula": "Pt3Sb2", "space_group": "Ibam", "property": "Seebeck coefficient against doping and temperature", "of": {"carriers": "holes"}, "method": {"name": "Boltzmann equation at a constant relaxation time, on HSE06's bands with spin–orbit coupling, as our own script fitted them to its levels and r²SCAN's", "program": "The DFT code and BoltzTraP2 26.3.1", "known_error": "In our tests on five undoped semimetals at 300 K, it had the wrong sign in two, and missed the measured coefficients by 8 to 79 μV/K, while it gave another, Fe₂VAl, a false gap of about 1 eV. In later tests with the DFT code on ScAs and WSi₂, whose bands overlap by over 1 eV, it had the right signs, and missed their small coefficients by up to 7 μV/K. Our only test on a doped crystal whose bands overlap by over 0.1 eV in r²SCAN was Cu₃SbSe₄, which is really a semiconductor, and there it missed measured coefficients by up to 370 μV/K."}, "notes": ["Each mass is that of one parabolic band with as many holes and the same conductivity or Seebeck coefficient. Those are of the holes alone, and count the undoped crystal's own among them.", "The values without an axis are for grains of all orientations side by side.", "While one sign of carrier conducts, the coefficient depends on how the relaxation time changes with energy, and not on its length. The second set of values has scattering in proportion to the density of states, which in doped crystals missed measurements by more, nearly always falling short, and sometimes had the wrong sign. Among undoped semimetals it had the measured sign in CoSi, NbP, NbAs, TaAs and ScAs, but on r²SCAN's bands not in Fe₂VAl.", "Doping only moves the Fermi level in the static crystal's bands, which is crude at 10²¹ per cm³. Phonon drag and polarons are left out, and whether the crystal can be so doped or so heated isn't calculated.", "The remaining notes are on the crystal's structure and ground state.", "A real form can lie above another if it is made at high pressure or temperature. DFT can also misrank two forms, as r²SCAN puts rutile above anatase, and hcp Co above bcc."], "caution": "Some of these results are doubtful; see the notes after them.", "structure": {"cell": {"a": 6.55, "b": 11.009, "c": 5.356}, "sites": [["Pt", "4a", 0, 0, 0.25], ["Pt", "8j", 0.1284, 0.3897, 0], ["Sb", "8j", 0.2399, 0.1542, 0]], "relaxed_in": "r²SCAN", "starting_structure": "a calculated one from the Materials Project"}, "values": {"seebeck_coefficient_microvolt_per_K": null}, "ground_state": {"method": "r²SCAN", "program": "dft", "energy_above_hull_meV_per_atom": 8, "magnetic_order": "none"}, "notes_on_the_results": {"notes": ["The interpolation misses further points by about 16 meV, which is more than our check allows. So the figures are only a guide, and aren't counted as this crystal's values.", "The bands are r²SCAN's, corrected by a fit to HSE06's own levels at 50 k-points. Near the edges the fit misses a point that is left out of it by about 13 meV, on average.", "The bands have an overlap of 1.75 eV, against an overlap of 1.49 eV in r²SCAN with spin–orbit coupling. A narrow gap or an overlap can change much with the method, and these results with it. HSE06 was made self-consistent on a thin k-mesh, which can widen a narrow gap by about 0.05 eV.", "Within 0.3 eV of their top, the valence bands have maxima at a point near k = (0.5, 0.5, 0.43) (4 valleys). Here k is in the reciprocal axes of the conventional cell. Valleys with a barrier of under 15 meV between them count as one.", "BoltzTraP2 interpolated the bands from 821 k-points that symmetry leaves distinct, and misses further points in and around the overlap by about 16 meV.", "If the real crystal has a gap, even HSE06 may leave it too narrow or closed, since the structure was relaxed without one, which can move the bonds that set it.", "The undoped crystal's own electrons and holes change the coefficient by 10 μV/K or more up to 10²¹ per cm³ at 300 K, up to 10²¹ at 600 K and up to 10²¹ at 900 K, and the second set's often at heavier doping and lower temperature too. Those values, of which some even have their sign reversed, hang on the overlap, and on giving electrons and holes the same relaxation time.", "The undoped values hang on the overlap, and the coefficient above all on the assumption that electrons and holes have the same relaxation time. At 300 K the two sets disagree even in its sign, so the bands alone don't settle it.", "No doping that was calculated gives the coefficient the carriers' own sign, so they have no power factor.", "The remaining notes are on the crystal's structure and ground state.", "The crystal lies 8 meV per atom above another structure of this formula, one from our own calculations in space group R32."]}, "run_times": {"this_property": ["r²SCAN+SOC single point with band energies, 13 runs (10 atoms, 256 k-points): from 36 s (bands at 65 k-points) to 55 s (bands at 87 k-points) on 16 vCPUs (AMD EPYC), summing to 9.6 min.", "Gaussian-process model of a hybrid's correction to the bands, 4 runs: 1 to 3 s each on 4 vCPUs (AMD EPYC), summing to 8 s.", "HSE06+SOC single point with band energies, 4 runs (10 atoms, 3×3×3 k-mesh, light settings): from 7.8 min to 14 min (both of those: bands at 9 k-points) on 16 vCPUs (AMD EPYC), summing to 41 min.", "BoltzTraP2, band interpolation and Boltzmann transport (10 atoms, 13 bands, 821 irreducible k-points): 32 s on 4 vCPUs (AMD EPYC).", "BoltzTraP2, band interpolation and search for valleys (10 atoms, 13 bands, 821 irreducible k-points): 26 s on 4 vCPUs (AMD EPYC).", "Together these used 14 vCPU-hours."]}}